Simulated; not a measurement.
{"fragment": "SiH3N(CH3)2", "formula": "SiC2H9N", "covered_by": "F*, 18 in the cell, or 14.5 a nm²", "face": "tetragonal WSi₂(112)", "about": "Part of a network of reactions for the thermal atomic layer deposition of WSi2 on itself. The slab was cut from the crystal at rev-vdW-DF2's lattice (a = 3.226, c = 7.858 Å), and is 8.4 Å thick, with its lowest 57% of atoms held and Si outermost. In rev-vdW-DF2 it had the lowest surface energy of 19 endings of 9 low-index faces that aren't polar, each in its smallest cell, at chemical potentials midway between those of the film's equilibria with its two neighbouring solids. In rev-vdW-DF2's tests of this slab with Cl, CO and an adatom, a finer k-mesh than the energies' moved an energy of adsorption by up to 0.005 eV (0.3%), a wider cell (where the site was the same) by 0.04 eV (2.4%), and more held layers by 0.09 eV (5.5%), where the percentages are of those energies' mean size. Its outer atoms shift off their symmetric places, in patterns that lie within 0.02 eV a cell of one another. The film is taken to be this form of the crystal, though it may grow in another, or be amorphous.", "method": "Plane-wave PAW DFT in our DFT code. rev-vdW-DF2 made the structures and vibrations, from starts that learned potentials proposed, and r²SCAN+rVV10, optB88-vdW and RPBE are single points on those structures. optB88-vdW is close kin to rev-vdW-DF2, so their agreement shows little. RPBE has no dispersion, so it binds large fragments too weakly, to the slab and to each other. A star marks what is adsorbed. Energies are electronic, with no zero-point energy unless they say so. PET-MAD ran with D3 dispersion. The slab is W24Si60, with its lowest 48 atoms held, in a cell of 1.24 nm² by 27.5 Å, with a dipole correction. Its k-mesh is 2×2 shifted for structures and 3×3 for energies, which are extrapolated from a Gaussian smearing of 0.2 eV. Each energy had a search for lower electronic states. rev-vdW-DF2's also tested for a magnet, and the other methods have spin only where it found one. In a bond or a structure the slab's atoms are marked (s) and the layer's (l), and z is from the slab's highest atom under the layer alone. Atoms count as bonded within 1.22 times the sum of their covalent radii plus 0.1 Å, and hollows of different stacking aren't told apart. Wavenumbers are with the slab held still, so by the reduced mass the stretch of a bond to one of its atoms is too low, by up to about half where that atom is much the lighter. The layer is held still too, so the stretch of a heavy atom's bond to one of its light atoms can be several times too low. The layer's copies are spectators, and whatever the equation names is added to them. Every structure has that same count, which stay whole on the slab but are arranged anew, and its energy is taken against the layer alone, as its own search arranged it, which needn't be the lowest way. What is added can squeeze the spectators into the rest of a small cell, which can cost more than on a wide face at this coverage. Only a metal atom that is added, bare or in a complex, may bond to spectators, and not if one of its ligands is their like. Any other bond to one counts as another species, and so as another step. Whether such a layer would form, or last at a process's temperature, isn't tested here.", "the_layer_alone_in_rev-vdW-DF2": {"copies_by_their_bonds": {"F to 1 Si": 12, "F to 1 Si and 1 W": 4, "F to 2 Si": 2}, "it_rebuilds_the_face": "It moves atoms of the slab by up to about 1.5 Å."}, "known_errors": ["Against 9 binding energies of H, O and small molecules on Ru, Rh and Ir, derived from measurements, the mean absolute error was 0.33 eV (29% of the mean size) in rev-vdW-DF2, 0.49 (43%) in r²SCAN+rVV10, 0.33 (29%) in optB88-vdW and 0.29 (25%) in RPBE. In rev-vdW-DF2, all of them were too strong. RPBE's error is mostly that of NH₃ and two alkanes, which it binds too weakly or not at all. In rev-vdW-DF2, 7 differences between them of over 0.2 eV (0.61 on average) were 25% off, and 100% had the right sign. So rev-vdW-DF2 missed our pass mark (0.2 eV and 25%, with differences under 50% off and 85% right in sign). Trends between faces are barely tested. No measured case had a halogen, a precursor or a large ligand, or was on Mo or a compound.", "That check is of clean faces. Among spectators only two values were checked, water's binding among O on Ru and CO's barrier to burning among O on Rh (with 0.44 of a layer, against the measured 0.5), and the mean absolute error was 0.18 eV (20% of the mean size) in rev-vdW-DF2, 0.33 (37%) in r²SCAN+rVV10, 0.18 (21%) in optB88-vdW and 0.27 (30%) in RPBE. These are too few for a pass.", "A lower arrangement may exist. A fragment that is no step's reactant has seldom had such a start.", "Of 161 random states and tops on covered faces, a search twice as long from another seed found one lower by over 0.1 eV for 29 (18%), by 1.12 eV at most, and only a higher one for 25. It found one for 1 of the 2 that had none.", "In 14 random cases with no spin in the narrower cells, VASP's r²SCAN+rVV10 gave the saddles' heights over their two ends within 0.008 eV of this program's on average (1.0% of their mean size), and 0.04 eV at worst."], "search": "The learned potential PET-MAD relaxed 112 starts, and then 64 changes to the lowest. The starts brought the free molecule down onto the layer or into a hole in it, or took its poses from the clean face, so a lower form may lie behind a barrier. Some were set aside, as one of the slab's atoms left its site (8 starts). Another learned potential relaxed the lowest again. DFT relaxed 6 of the proposed structures. The given state is from one that was taken from the path of a step.", "reaction": "SiH3N(CH3)2(g) → SiH3N(CH3)2*", "its_energy_eV": {"covered": {"rev-vdW-DF2": -0.9, "r²SCAN+rVV10": -1.03, "optB88-vdW": -0.97, "RPBE": 0.94, "range": "1.97 eV, 205% of their mean size (0.13 eV without RPBE)", "signs": "differ, but only by RPBE's"}, "clean": {"rev-vdW-DF2": -1.31, "r²SCAN+rVV10": -1.43, "optB88-vdW": -1.33, "RPBE": -0.24}}, "rise_from_the_clean_face_eV": {"rev-vdW-DF2": 0.41, "r²SCAN+rVV10": 0.4, "optB88-vdW": 0.37, "RPBE": 1.18, "range": "0.81 eV, 137% of their mean size (0.04 eV without RPBE)", "signs": "agree"}, "in_rev-vdW-DF2": {"bonded": "N to 1 Si", "bonded_on_the_clean_face": "N to 1 Si", "bonds_to_the_slab_Å": {"N5–Si(s)": [2.07]}, "own_bonds_Å": {"C1–N5": 1.51, "N5–C6": 1.51, "N5–Si10": 1.86, "Si10–H11": 1.48, "Si10–H12": 1.48, "Si10–H13": 1.48}, "bader_charge_e": 0.18, "bader_charges_e": {"C1": 0.26, "N5": -1.47, "C6": 0.25, "Si10": 2.72}, "work_function_eV": {"the_layer_alone": 6.47, "with_it": 5.37}, "wavenumbers_cm-1": "81 113 131 167 204 231 294 321 366 374 436 464 618 680 708 851 902 938 949 955 1085 1096 1165 1195 1402 1430 1435 1446 1460 1469 2206 2232 2245 2954 2965 3051 3074 3102 3138", "to_the_nearest_spectators_Å": ["H7–F(l) 2.11", "H9–F(l) 2.35", "C1–F(l) 2.66"], "structure_Å": "C1 0.00 0.00 2.05; H2 0.66 0.80 1.71; H3 -0.24 0.15 3.11; H4 0.49 -0.97 1.92; N5 -1.30 0.02 1.27; C6 -2.14 -1.06 1.91; H7 -1.56 -1.99 1.95; H8 -2.39 -0.76 2.93; H9 -3.06 -1.22 1.35; Si10 -2.03 1.69 1.64; H11 -1.00 2.41 2.41; H12 -2.23 2.31 0.31; H13 -3.26 1.48 2.43; Si(s) -1.02 -0.18 -0.77; F(l) -1.48 -3.42 0.40; F(l) -3.89 -2.49 -0.44; F(l) 2.08 -0.34 0.43"}, "notes_on_the_results": {"doubts": ["SiH3N(CH3)2*, with the layer, moves an atom of the slab by about 1.48 Å, so it doesn't simply lie on the face as that was cut."]}, "run_times": ["a search for a fragment's layers with the learned potential PET-MAD (113 atoms): 4,293 s on 16 vCPUs (AMD EPYC).", "anneals by molecular dynamics, and relaxations with a learned potential, and not DFT (102 atoms): 101 s on one shared H100.", "relaxations with a learned potential, and not DFT, 2 runs (102 to 115 atoms): 2 s each on one shared H100.", "rev-vdW-DF2 relaxation of a slab in our DFT code, 11 runs (102 to 115 atoms): 96 to 651 s each on 16 vCPUs (AMD EPYC, Intel Xeon).", "rev-vdW-DF2 single point on a slab in our DFT code, with a search for lower electronic states, 4 runs (102 to 115 atoms): 28 to 490 s each on 16 vCPUs (AMD EPYC, Intel Xeon).", "a search for a fragment's poses with the learned potential PET-MAD (97 atoms): 691 s on 16 vCPUs (Intel Xeon).", "a search for a fragment's poses among spectators with the learned potential PET-MAD (115 atoms): 913 s on 16 vCPUs (AMD EPYC).", "r²SCAN+rVV10 single point on a slab in our DFT code, with a search for lower electronic states, 2 runs (102 to 115 atoms): 134 to 330 s each on 16 vCPUs (AMD EPYC, Intel Xeon).", "optB88-vdW single point on a slab in our DFT code, with a search for lower electronic states, 2 runs (102 to 115 atoms): 49 to 94 s each on 16 vCPUs (Intel Xeon).", "RPBE single point on a slab in our DFT code, with a search for lower electronic states, 2 runs (102 to 115 atoms): 41 to 51 s each on 16 vCPUs (AMD EPYC, Intel Xeon).", "rev-vdW-DF2 force constants of an adsorbate by finite differences in our DFT code, 3 runs (115 atoms): 337 to 889 s each on 16 vCPUs (AMD EPYC, Intel Xeon)."]}